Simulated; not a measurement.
{"formula": "Fe", "space_group": "Im-3m", "property": "phonon-limited electrical resistivity", "method": {"name": "Harmonic phonons and their coupling to each spin's electrons by linear response in PBEsol, without spin–orbit coupling, and then the Boltzmann equation with the spins held in the ground state's order, whose result our own script scales to the converged plasma energies", "program": "dft", "known_error": "It leaves out magnons and disorder of the spins, and in our tests it gave 0.24 to 0.79 times the measured resistivities of seven magnets that are ordered at 300 K, and Fe's current a polarisation of 21%, against 77% measured in a film (arXiv:2412.20531)."}, "notes": ["The mesh of phonons stands for a supercell 14 Å wide.", "The current is shared between the spins by Ziman's formula, as if only phonons scattered, and no collision flipped a spin.", "Magnons and disorder of the spins are left out. They add to the resistivity and mix the two spins' currents, the more so the nearer the ordering temperature is, which isn't calculated here.", "A magnet's phonons are interpolated plainly, with no correction from the mesh for the Fermi surface, which can put λ a fifth or more off.", "These numbers are for spins that are held in order, which can itself make directions differ. If the real crystal orders only below 300 K, or not at all, then at 300 K its current isn't polarised, and any disordered moments may scatter more than the phonons do.", "It's in PBEsol since the DFT code's linear response in r²SCAN doesn't take magnets.", "The remaining notes are on the crystal's structure and ground state.", "r²SCAN can give a metal moments that are too large, or that the real one lacks, and can choose the wrong order."], "caution": "Some of these results are doubtful; see the notes after them.", "values": {"resistivity_300K_microohm_cm": 5.9, "current_weighted_mean_free_path_300K_nm": 11, "currents_spin_polarisation_towards_the_majority_percent": 21, "carriers_by_spin": {"majority": {"plasma_energy_eV": 5.8, "states_at_fermi_level_per_eV_per_atom": 0.69, "electron_phonon_coupling_lambda": 0.31, "transport_electron_phonon_coupling": 0.33}, "minority": {"plasma_energy_eV": 4.0, "states_at_fermi_level_per_eV_per_atom": 0.25, "electron_phonon_coupling_lambda": 0.23, "transport_electron_phonon_coupling": 0.24}}}, "measured": ["The measured Curie temperature is 1043.2 K (quoted by Haas and Chase, U.S. Geological Survey Open-File Report 89-138, 1989).", "The measured resistivity is 9.61 μΩ cm, at 293 K (quoted by Wikipedia).", "A measured resistivity includes scattering by defects, and in a magnet by spins.", "Measured: resistivity 10 μΩ cm (bcc, 273 K).", "Measured: resistivity 10 μΩ cm (α, bcc, 293 K)."], "structure": {"cell": {"a": 2.866}, "sites": [["Fe", "2a", 0, 0, 0]], "relaxed_in": "r²SCAN", "starting_structure": "a measured one from the Crystallography Open Database"}, "ground_state": {"method": "r²SCAN", "program": "dft", "energy_above_hull_meV_per_atom": 0, "magnetic_order": "ferromagnetic"}, "notes_on_the_results": {"notes": ["The values aren't for the structure given, but for the one to which it relaxes again in PBEsol, where its volume is 8.1% smaller. The moments within its atoms' spheres are 24% smaller than the ground state's, and its net moment is 2.10 μB per formula unit, against the ground state's 2.65.", "Any mean free path isn't scaled to the converged plasma energies, and its convergence wasn't checked. With an eighth of the points on the mesh for the Fermi surface, the resistivity differs by under 1%. For any spin that carries much of the current, the full mesh's density of states is within 3% of the converged one. The phonons' own mesh wasn't refined.", "In PBEsol the crystal relaxed again to a volume 8% smaller than the ground state's. So a difference from a value for the structure given may be partly the structure's."]}, "run_times": {"this_property": ["PBEsol single point (1 atom, 9×9×9 k-mesh, spin-polarised): 1 s on 4 vCPUs (Intel Xeon).", "PBEsol relaxation, 2 runs (1 atom, spin-polarised): 9 s (20×20×20 k-mesh, 8 steps) and 11 s (27×27×27 k-mesh, 4 steps) on 4 vCPUs (Intel Xeon).", "PBEsol DFPT electron–phonon coupling with its ground state and Boltzmann resistivity (1 atom, 18×18×18 k-mesh, 6×6×6 q-mesh, 48×48×48 fine k- and q-mesh, spin-polarised): 5.2 min on 16 vCPUs (Intel Xeon).", "Together these used 85 vCPU-minutes."]}}